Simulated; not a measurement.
{"formula": "Fe3Si", "space_group": "P4/mmm", "property": "magnetocrystalline anisotropy and orbital moments", "method": {"name": "r²SCAN with spin–orbit coupling, in the projected form, by second variation, summed by tetrahedra", "program": "dft", "known_error": "On 20 ferromagnetic metals in our tests, given their measured structures and orders, it had the measured easy direction for 16 and the anisotropy constant within a factor of two for 10, but another order can reverse its sign. r²SCAN has no unique form for spins that can tilt. On 60 random magnets with small cells, in the DFT code but with smearing, older PAW data and coarser k-meshes, the spin–orbit part in its multicollinear form, which we trust less, differed from the projected form's by a median of 21%, and had the other sign for 6. In the projected form, second variation came within 10% of self-consistent runs for 56 of the 58 of those that had both."}, "notes": ["The anisotropy field is 2K/M, the magnetic hardness is √(K/μ₀M²), and the bound on the energy product is for a coercivity as large as that field.", "The anisotropy is for 0 K, and includes the dipolar energy. We haven't tested the orbital moments against measurements.", "An element's sites are numbered as they come in the structure.", "The remaining notes are on the crystal's structure and ground state.", "r²SCAN puts the magnetic metals Cr, Fe and Co too low in energy beside many of their compounds, so one that has been made can seem unstable, most of all where that element is among its competing phases.", "r²SCAN can give a metal moments that are too large, or that the real one lacks, and can choose the wrong order."], "caution": "The crystal's structure or ground state is in some doubt; see the notes after the results.", "structure": {"cell": {"a": 2.978, "c": 5.179}, "sites": [["Fe", "1a", 0, 0, 0], ["Fe", "2h", 0.5, 0.5, 0.262], ["Si", "1b", 0, 0, 0.5]], "relaxed_in": "r²SCAN", "starting_structure": "a calculated one from the Materials Project"}, "values": {"anisotropy_constant_MJ_per_m3": 0.33, "anisotropy_energy_meV_per_magnetic_atom": 0.031, "easy_axis": "c", "direction_is_clear_of_the_k_point_error": true, "anisotropy_field_T": 0.45, "magnetic_hardness_parameter": 0.35, "bound_on_the_energy_product_kJ_per_m3": 490, "spin_magnetisation_T": 1.81, "orbital_moments_μB": {"spins along c": {"Fe1": 0.052, "Fe2": 0.045, "Si": -0.002}, "spins along a": {"Fe1": 0.044, "Fe2": 0.047, "Si": -0.003}}}, "measured": ["Measured on Fe3Si (D0_3 (AlFe3 type), Fm-3m): magnetic anisotropy constant 0.0108 MJ/m³ (0 K).", "Measured on Fe3Si (Fm-3m): saturation magnetisation 1.24 T."], "ground_state": {"method": "r²SCAN", "program": "dft", "energy_above_hull_meV_per_atom": 78, "magnetic_order": "ferromagnetic"}, "notes_on_the_results": {"notes": ["Spin–orbit coupling is added to the collinear state by second variation. In r²SCAN the spin moments within atomic spheres are Fe1 2.87, Fe2 2.35, Si −0.12 μB.", "The easy axis is c. Spins at right angles to it, along a, cost 0.0313 meV per magnetic atom more, so K = 0.327 MJ/m³, to within about 0.023 from the k-points and how they are summed.", "In meV per magnetic atom, the energy along a less that along c is made of +0.044 from spin–orbit coupling in second variation with smearing, −0.001 from removing the smearing and −0.011 from the dipolar fields between the atoms (without a sample's shape). Half the change in each element's spin–orbit energy is Fe +0.041, Si +0.003. That splits what two elements cause together equally between them, and would add up to the first part if second order were exact.", "Orbital moments are means over a site's atoms, projected on orthogonalised (Löwdin) atomic orbitals, in second variation, and positive where parallel to the atom's spin.", "The dipolar part is summed over the spin density of the run without spin–orbit coupling. It leaves out each atom's field on itself, taking an atom to be all the points that lie nearest to it.", "In its projected form, r²SCAN sees the spin density only along the direction that is being tested, so a tilt of the spins away from that direction has no exchange field.", "The finest k-mesh has 9,464 points. The directions' energies are summed on it by tetrahedra, which have no smearing but converge more slowly with the k-mesh. The density, the spin and orbital moments and the elements' shares have a Gaussian smearing of 0.1 eV. The PAW data and the cutoff, of 561 eV, are the defaults of the DFT code.", "The remaining notes are on the crystal's structure and ground state.", "The crystal lies 78 meV per atom above another structure of this formula, one from our own calculations in space group Pm-3n.", "Another structure of this formula, a measured one (COD 9015475) in space group Fm-3m, lies 63 meV per atom below the crystal."]}, "run_times": {"this_property": ["r²SCAN single point (4 atoms, 1,183 k-points, spin-polarised): 8 s on 4 vCPUs (Intel Xeon).", "NumPy and SciPy, dipolar sum over the spin density: 1 s on 4 vCPUs (Intel Xeon).", "r²SCAN single point with force-theorem magnetic anisotropy, continued from the converged state (4 atoms, 1,183 k-points, 9,464-point k-mesh for the non-self-consistent bands, spin-polarised): 78 s on 4 vCPUs (Intel Xeon).", "Together these used 5.8 vCPU-minutes."]}}